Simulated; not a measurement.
{"formula": "SrSn2F6", "space_group": "C2/c", "property": "elastic stiffness", "method": {"name": "r²SCAN, from the stresses under small strains with the atoms relaxed, at 0 K", "program": "dft", "known_error": "In our tests of r²SCAN on semiconductors and insulators without moments, the bulk modulus was typically 6% from the measured one (167 crystals), and the shear modulus 4%, mostly too high (57)."}, "notes": ["The values leave out spin–orbit coupling.", "The remaining notes are on the crystal's structure and ground state.", "The gap of a halide in r²SCAN is typically 25 to 35% too narrow, by our tests."], "caution": "Some of these results are doubtful; see the notes after them.", "values": {"bulk_modulus_GPa": null, "shear_modulus_GPa": null, "young_modulus_GPa": null, "poisson_ratio": null, "elastically_stable": null, "elastic_constants_GPa": null, "density_g_per_cm3": 4.85}, "structure": {"cell": {"a": 11.547, "b": 7.908, "c": 7.944, "beta": 124}, "sites": [["Sr", "4e", 0, 0.1356, 0.25], ["Sn", "8f", 0.1671, 0.4114, 0.7657], ["F", "8f", 0.0831, 0.3567, 0.1267], ["F", "8f", 0.1326, 0.0115, 0.5976], ["F", "8f", 0.2048, 0.3942, 0.5327]], "relaxed_in": "r²SCAN", "starting_structure": "a calculated one from the Alexandria database"}, "ground_state": {"method": "r²SCAN", "program": "dft", "energy_above_hull_meV_per_atom": 18, "magnetic_order": "none"}, "notes_on_the_results": {"notes": ["A strain of about 1% moves atoms by up to 0.15 Å, too far for the stresses to be taken as linear in it, so there are no reliable elastic constants. The crystal is very soft along that motion, or unstable. Atoms of the site F3, counting that element's sites in the structure's order, move furthest, one of them roughly along [111], under the strain ε₅ = +1.5%, ε₆ = −1.5% (x along a and y in the plane of a and b).", "A linear fit to the stresses all the same gives, in GPa, C₁₁ = 70.5, C₁₂ = 17.1, C₁₃ = 25.5, C₂₂ = 36.1, C₂₃ = 12.8, C₃₃ = 40.7, C₄₄ = 1.7, C₅₅ = 6.3, C₆₆ = 3.3, C₁₅ = −0.8, C₂₅ = −4.3, C₃₅ = −2.6, C₄₆ = −17.7 (atoms relaxed under strains of about 1%, x along a and y in the plane of a and b). By those the crystal would be mechanically unstable, but such a fit can't show that it is. These numbers may be far off, and don't count as results.", "The remaining notes are on the crystal's structure and ground state.", "The crystal lies 18 meV per atom above another structure of this formula, one built by analogy in space group P-1."]}, "run_times": {"this_property": ["r²SCAN relaxation in a fixed cell for the elastic constants, 8 runs (18 atoms, 60 k-points): from 11 s (6 steps) to 91 s (9 steps) on 16 vCPUs, summing to 3.4 min."]}}